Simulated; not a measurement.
{"property": "adsorption energy", "adsorbate": "SiCl4", "adsorbate_name": "silicon tetrachloride", "adsorbate_formula": "Cl4Si", "surface": "TiN(111), with a full layer of NH in the places of the next N", "series": ["Adsorption of the chlorosilanes on TiN(111), with a full layer of NH in the places of the next N, changing the number of Cl", "Adsorption of the methylchlorosilanes on TiN(111), with a full layer of NH in the places of the next N, changing the number of Cl", "Adsorption of the compounds SiX4 on TiN(111), with a full layer of NH in the places of the next N, changing the ligands", "Adsorption of the compounds MCl4 on TiN(111), with a full layer of NH in the places of the next N, changing the central atom M", "Adsorption of SiCl4 on NHx-ended nitrides, changing the nitride", "Adsorption of SiCl4 on TiN(111), changing how the surface is ended"], "definition": "The energy of the slab with one adsorbate, less those of the relaxed clean slab and the free adsorbate, so that a negative one means binding. It has no zero-point, thermal or spin–orbit term.", "method": "Plane-wave PAW DFT, with a dipole correction and Gaussian smearing of 0.2 eV, extrapolated to none. r²SCAN+rVV10 relaxed the slabs at a cutoff of 570 eV with a shifted 2×2 mesh, and their energies are single points with a shifted 3×3 mesh. rev-vdW-DF2 and vdW-DF2 each relaxed the lowest structure and its references again, with no search of its own (so a looser form may be lower in it) and with the slab scaled to its own lattice, at 510 eV (570 for vdW-DF2). The free adsorbate is in a box, at Γ with 0.01 eV of smearing. The DFT code's cutoffs are the middle of a smooth edge, and its single points have its search for lower electronic states. The slab's runs have no spin.", "slab": "The slab was cut from the bulk crystal, with 7 atomic layers, of which 4 are Ti. The lowest 3 are held at the bulk's places. A held layer of O covers its back. Its cell has 48 Ti, 48 N, 12 H and 12 O, and one adsorbate on one side, which is 1.08 per nm².", "search": "The learned potential PET-MAD with D3 and another learned potential proposed poses from 208 starts and 48 further moves. DFT took a few steps in 10 trials, and went on to relax 4. The search was for the whole molecule, and didn't look for its reactions, whose products may lie much lower. Starts were put in contact, so a barrier may lie between the gas and a structure here.", "known_errors": "This sort of face wasn't checked against measurements. On others r²SCAN+rVV10 mostly bound small adsorbates too strongly, with mean errors of 23% for atoms, radicals and CO on bare metals, 31% for other molecules there and 41% on bare conducting compounds. Against the RPA on its own structures, on Cu, Ru, Mo and TiN, r²SCAN+rVV10 bound molecules more strongly by 0.42 eV on average (44%, in 38 cases), and atoms and radicals by 0.45 eV (12%, in 17). rev-vdW-DF2 did so by 21% and 13%. In 70 random cases, two searches that were at least as thorough as this one differed by over 0.05 eV in five (by up to 1.2 eV, or about 50%), and in a sixth only one of them found a minimum with the molecule whole. So a lower structure is missed in a few per cent or more. In 25 cases, 1.3 to 2 times the area moved the energy by 0.02 eV on average (1%), and 0.19 at most. On ten metallic faces two more held layers moved CO's and O's energies by 0.06 eV on average (2%), and by 0.13 at most.", "notes": ["The full, ordered layer is an idealised ending."], "adsorption_energy_eV": {"r²SCAN+rVV10": -0.4, "rev-vdW-DF2": -0.35, "vdW-DF2": -0.4}, "agreement": "The 3 functionals agree on the sign. They span 0.05 eV, or 13% of r²SCAN+rVV10's value.", "in_r²SCAN+rVV10": {"geometry": {"about": "A bond here is a distance within 0.4 Å of the sum of two covalent radii, or 0.3 Å with H.", "binding": "No atom of it is within bonding distance of the surface, and it has no ordinary hydrogen bond.", "pair_that_comes_nearest_to_a_bond_ang": {"adsorbate Cl to surface H": 2.79}, "height_of_its_lowest_Cl_over_the_outermost_N_ang": 3.33, "its_most_changed_bonds_free_and_adsorbed_ang": {"Si–Cl": [[2.022, 2.023], [2.022, 2.023], [2.022, 2.023], [2.022, 2.022]]}, "largest_move_in_the_slab_but_for_H_ang": {"Ti": 0.01}, "shortest_distance_to_its_periodic_images_ang": 7.66}, "parts_of_the_energy_eV": {"straining_the_slab": 0.0, "straining_the_adsorbate": 0.0, "joining_the_two_in_those_shapes": -0.4}, "rVV10's_term_within_the_whole_eV": -0.32, "bader_charges_e": {"net_on_the_adsorbate's_atoms": -0.01}, "dipole_of_the_free_adsorbate_debye": 0.0, "work_function_clean_and_covered_eV": [2.49, 2.52], "vibrations": {"about": "Harmonic and unscaled. The slab is fixed. Modes against the surface are rough, and those under 100 cm⁻¹ aren't listed.", "free_per_cm": [614, 611, 611, 416, 218, 218, 218, 145, 145], "adsorbed_per_cm": [615, 604, 604, 412, 217, 217, 214, 145, 145], "change_of_zero_point_energy_on_adsorption_eV": 0.01}, "structure": {"about": "In Å, from the slab's nearest atom, with z along the outward normal.", "cell_ang": [[10.347, 0.0, 0.0], [-5.174, 8.961, 0.0], [0.0, 0.0, 31.0]], "adsorbate": ["Si 3.46 0.01 3.00", "Cl 4.41 -1.64 2.32", "Cl 4.42 1.66 2.32", "Cl 1.56 0.02 2.32", "Cl 3.46 0.01 5.02"], "nearest_atoms_of_the_slab": ["H 0.00 0.00 0.00", "H 5.21 3.01 0.00", "H 5.21 -3.01 0.00", "H 2.59 -1.52 0.00", "H 2.59 1.53 0.00", "H 5.23 0.00 0.00", "N 0.03 0.01 -1.01", "N 5.20 3.00 -1.01", "N 5.20 -2.98 -1.01", "N 2.61 -1.48 -1.01", "N 2.61 1.50 -1.01", "N 5.20 0.01 -1.01"]}}, "as_the_other_functionals_relaxed_it": {"rev-vdW-DF2": {"lattice_longer_by_percent": 0.1, "distance_from_its_Cl_to_H_ang": 2.74}, "vdW-DF2": {"lattice_longer_by_percent": 2.5, "distance_from_its_Cl_to_H_ang": 2.9}}, "orbital_levels_from_the_vacuum_eV": {"about": "An empty level within 1.2 eV of the vacuum is left out.", "r²SCAN+rVV10": {"free_adsorbate": {"highest_filled": -8.47, "lowest_empty": -1.39}}}, "runs_below": "They are those on the slab with its adsorbate, and any that ran out of memory. The references' had like inputs, and are left out with their warnings. The first steps were stopped after six on purpose, which the DFT code can call a failure.", "run_times": ["relaxations with a learned potential, and not DFT (125 atoms): 23 s on one shared H100.", "search for poses with the learned potential PET-MAD-S 1.6.0 and D3 (125 atoms): 1,229 s on 16 vCPUs (AMD EPYC).", "r²SCAN+rVV10 first steps from several poses in the DFT code, 3 runs (125 atoms): 514 to 942 s each on 8 vCPUs (AMD EPYC).", "r²SCAN+rVV10 relaxation, 4 runs (125 atoms): 117 to 471 s each on 8 vCPUs (AMD EPYC).", "r²SCAN+rVV10 forces at displaced structures, for vibrations, in the DFT code (125 atoms): 2,564 s on 8 vCPUs (AMD EPYC).", "run in the DFT code that needed more memory, 2 runs: 398 to 685 s each on 8 vCPUs (AMD EPYC).", "r²SCAN+rVV10 single point (125 atoms): 541 s on 16 vCPUs (AMD EPYC).", "r²SCAN+rVV10 single point, 3 runs (125 atoms): 589 to 719 s each on 8 vCPUs (AMD EPYC).", "rev-vdW-DF2 relaxation (125 atoms): 999 s on 8 vCPUs (Intel Xeon).", "rev-vdW-DF2 single point (125 atoms): 146 s on 8 vCPUs (AMD EPYC).", "vdW-DF2 relaxation (125 atoms): 566 s on 8 vCPUs (AMD EPYC).", "vdW-DF2 single point (125 atoms): 103 s on 16 vCPUs (AMD EPYC)."]}